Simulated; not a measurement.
{"formula": "TiFe6Al5", "space_group": "C2/m", "property": "Bader charges", "method": {"name": "r²SCAN, with Bader's analysis of the density", "program": "our DFT code", "known_error": "In our tests on over 100 crystals, our DFT code's and VASP's mean charges of an element differed by 0.01 e in the median, and by about 0.3 e at most, in perchlorates, where our DFT code's match a calculation with all the electrons."}, "notes": ["Sites are numbered by element in the order of the structure's list, and are given only where an element's atoms differ by 0.05 e or more.", "A Bader charge is not an oxidation state: in a salt it's usually smaller, and in an alloy it also counts how the atoms share the space.", "Our own script averages the atoms' charges, and gives any maximum of the density on a bond between two like atoms of a non-metal or metalloid to those atoms.", "Electrons between the atoms, as in an electride, count as an atom's unless the density has a maximum there.", "The remaining notes are on the crystal's structure and ground state.", "r²SCAN puts the magnetic metals Cr, Fe and Co too low in energy beside many of their compounds, so one that has been made can seem unstable, most of all where that element is among its competing phases.", "r²SCAN can give a metal moments that are too large, or that the real one lacks, and can choose the wrong order."], "caution": "The crystal's structure or ground state is in some doubt; see the notes after the results.", "structure": {"cell": {"a": 12.657, "b": 5.89, "c": 4.091, "beta": 104.71}, "sites": [["Ti", "2a", 0, 0, 0], ["Fe", "4h", 0, 0.2506, 0.5], ["Fe", "8j", 0.1763, 0.2509, 0.1409], ["Al", "2b", 0, 0.5, 0], ["Al", "4i", 0.1587, 0, 0.6281], ["Al", "4i", 0.3421, 0, 0.37]], "relaxed_in": "r²SCAN", "starting_structure": "a calculated one from the Alexandria database"}, "values": {"mean_charges_e": {"Ti": 1.32, "Fe": -1.57, "Al": 1.62}, "charges_of_unlike_sites_e": {"Fe1": -2.05, "Fe2": -1.33, "Al1": 1.54, "Al2": 1.62, "Al3": 1.67}, "mean_basin_volumes_Å3": {"Ti": 9.3, "Fe": 17.5, "Al": 6.7}}, "ground_state": {"method": "r²SCAN", "program": "our DFT code", "energy_above_hull_meV_per_atom": 71, "magnetic_order": "antiferromagnetic"}, "notes_on_the_results": {"notes": ["The remaining notes are on the crystal's structure and ground state.", "The crystal's relaxation began in space group Immm with 12 atoms in the primitive cell, and didn't keep that symmetry.", "Against the structure on which the magnetic orders were first compared, the lowest one's relaxation strains the crystal by up to 3.7% and shifts atoms by up to 0.14 Å."]}, "run_times": {"this_property": ["Our DFT code, r²SCAN single point with Bader charges (24 atoms, 384 k-points, spin-polarised): 2.0 min on 16 vCPUs (AMD EPYC)."]}}